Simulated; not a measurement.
{"formula": "Sr2CdNpO6", "space_group": "P2_1/c", "property": "altermagnetism and spin splitting", "method": {"name": "r²SCAN+U (U = 1 eV on Np)", "program": "dft", "known_error": "Its classing of a given order agreed with a second analysis for all 137 antiferromagnets in our tests, and r²SCAN overstated the largest splitting by 40% in the one metal that we set against photoemission (Yang et al., arXiv:2405.12575)."}, "notes": ["These values belong to the calculated collinear order, which may well not be the real one, and another order would have others.", "The remaining notes are on the crystal's structure and ground state.", "The moments on neptunium are the spins alone, without the orbital moment, which opposes the spin and is usually as large or larger. The real moments on neptunium, and their order, may be quite different, or they may vanish.", "With spin–orbit coupling a gap in r²SCAN+U is usually too narrow, so it needn't be nearer the real one than the gap without.", "r²SCAN+U can choose the wrong magnetic order, or give one to a crystal that really has none."], "caution": "Some of these results are doubtful; see the notes after them.", "values": {"is_altermagnet": true, "largest_spin_moment_within_a_sphere_μB": 1.05, "wave_type": "d", "mean_splitting_in_the_top_1_eV_of_filled_states_eV": 0.015, "mean_splitting_in_the_bottom_1_eV_of_empty_states_eV": 0.007, "largest_splitting_in_those_filled_states_eV": 0.096, "is_clearly_below_other_sorts_of_order": false, "best_other_order_less_best_altermagnet_meV_per_magnetic_atom": -0.1}, "structure": {"cell": {"a": 5.882, "b": 6.035, "c": 10.191, "beta": 124.94}, "sites": [["Sr", "4e", 0.2358, 0.0489, 0.7479], ["Cd", "2a", 0, 0, 0], ["Np", "2d", 0.5, 0, 0.5], ["O", "4e", 0.1705, 0.1899, 0.4541], ["O", "4e", 0.257, 0.7196, 0.4444], ["O", "4e", 0.3607, 0.0368, 0.2636]], "relaxed_in": "r²SCAN+U (U = 1 eV on Np)", "starting_structure": "a calculated one from the Alexandria database"}, "ground_state": {"method": "r²SCAN+U", "program": "dft", "energy_above_hull_meV_per_atom": 0, "magnetic_order": "antiferromagnetic"}, "notes_on_the_results": {"notes": ["In the calculated order, spins are parallel out to 5.88 Å, and opposed in all of the Np–Np pairs at 5.92 Å and in all at 5.94 Å. The real crystal's pattern can be another.", "It is an altermagnet, of d-wave type. No translation or inversion takes one spin's atoms to the other's, but a twofold screw rotation does. So the two spins' bands are split, with a sign that changes across two surfaces through Γ. Of the orders that were searched, the best that isn't an altermagnet lies within 0.5 meV per Np of it, which is too close to rank. That compares the best order of each sort on the structure and k-points of the search's rougher runs, and so leaves out what each gains by relaxing. The two oppose about the same shares of the near pairs of spins, so a list of orders by those shares may show them as one. An order that alternates from cell to cell is no altermagnet. For each of the 7 distinct ways to double the cell, the one that is most like this order was also run, with no atom moved from this order's own relaxed structure. The lowest of those, which alternates across the (110) planes, lies within 0.5 meV per Np of it, which is too close to rank. The energy that is given for the best other order counts the lowest of the doubled cells too.", "The splittings leave out spin–orbit coupling, and are between each band and the same band of the other spin at its k-point. A mean splitting is over a mesh of 251 k-points that is skewed to keep off the planes where symmetry allows no splitting. The largest splitting found in the top 1 eV of the filled states is 0.096 eV, between −0.51 and −0.42 eV from the valence top, at a point near k = (0.31, 0.1, −0.13). Bands are paired in order of energy, which understates a splitting where they cross. Here k is in the reciprocal axes of the conventional cell."]}, "run_times": {"this_property": ["r²SCAN+U single point with band energies (20 atoms, 140 k-points, bands at 125 k-points, spin-polarised): 94 s on 16 vCPUs (Intel Xeon).", "r²SCAN+U single point, 8 runs (spin-polarised): from 39 s (20 atoms, 64 k-points) to 2.2 min (40 atoms, 32 k-points) on 16 vCPUs, summing to 8.7 min.", "Together these used 2.7 vCPU-hours."]}}